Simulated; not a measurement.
{"step": "SiH3CH3* → CH3* + SiH3*", "covered_by": "Pt*, 28 in the cell, or 17.7 a nm²", "face": "PtSi(011)", "about": "Part of a network of reactions for the thermal atomic layer deposition of PtSi on itself. The slab was cut from the crystal at rev-vdW-DF2's lattice (a = 5.657, b = 3.626, c = 5.967 Å), and is 8.2 Å thick, with its lowest 50% of atoms held and Si outermost. In rev-vdW-DF2 it had the lowest surface energy of 37 endings of 9 low-index faces that aren't polar, each in its smallest cell, at chemical potentials midway between those of the film's equilibria with its two neighbouring solids. In rev-vdW-DF2's tests of this slab with Cl, CO and an adatom, a finer k-mesh than the energies' moved an energy of adsorption by up to 0.02 eV (1.4%), and more held layers by 0.11 eV (9.7%), where the percentages are of those energies' mean size.", "method": "Plane-wave PAW DFT in our DFT code. rev-vdW-DF2 made the structures and vibrations, from starts that learned potentials proposed, and r²SCAN+rVV10, optB88-vdW and RPBE are single points on those structures. optB88-vdW is close kin to rev-vdW-DF2, so their agreement shows little. RPBE has no dispersion, so it binds large fragments too weakly, to the slab and to each other. A star marks what is adsorbed. Energies are electronic, with no zero-point energy unless they say so. PET-MAD ran with D3 dispersion. The slab is Pt48Si48, with its lowest 48 atoms held, in a cell of 1.58 nm² by 27.5 Å, with a dipole correction. Its k-mesh is 2×2 shifted for structures and 2×2 shifted for energies, which are extrapolated from a Gaussian smearing of 0.2 eV. Each energy had a search for lower electronic states. rev-vdW-DF2's also tested for a magnet, and the other methods have spin only where it found one. In a bond or a structure the slab's atoms are marked (s) and the layer's (l), and z is from the slab's highest atom under the layer alone. Atoms count as bonded within 1.22 times the sum of their covalent radii plus 0.1 Å, and hollows of different stacking aren't told apart. Wavenumbers are with the slab held still, so by the reduced mass the stretch of a bond to one of its atoms is too low, by up to about half where that atom is much the lighter. The layer is held still too, so the stretch of a heavy atom's bond to one of its light atoms can be several times too low. The layer serves as the surface. Its atoms stay near their places in the lowest arrangement found in which all touch the slab, and none of the slab's moves by over about 1.8 Å. Each energy is taken against that layer alone. Whatever the equation names is added to the whole layer. Whether such a layer would form, or last at a process's temperature, isn't tested here. Each reactant and product is at its lowest found, in a cell of its own with the whole layer. But SiH3CH3* was sought by landing the free molecule, so a lower form may lie behind a barrier. A path may pass through such a form, and the values still count from the given one.", "the_layer_alone_in_rev-vdW-DF2": {"copies_by_their_bonds": {"Pt to 1 Si": 14, "Pt to 1 Pt and 2 Si": 4, "Pt to 2 Pt and 1 Si": 4, "Pt to 1 Pt and 1 Si": 4, "Pt to 3 Pt and 2 Si": 2}, "contacts_of_bonding_length_between_copies": {"Pt–Pt": 84}, "it_rebuilds_the_face": "It moves atoms of the slab by up to about 1.1 Å."}, "search": "The learned potential PET-MAD began 36 scans and 80 guesses with the bonds half made, and refined the lowest. DFT tried 1 of its lowest paths, and a lower one may exist. Moves between sites are taken to be faster than the step.", "known_errors": ["Against 15 barriers of small molecules on Ru, Rh, Ir and NiAl, derived from measurements (three are those of functionals that match molecular beams, one of them RPBE), the mean absolute error was 0.41 eV (46% of the mean size) in rev-vdW-DF2, 0.50 (55%) in r²SCAN+rVV10, 0.35 (39%) in optB88-vdW and 0.16 (18%) in RPBE. On average rev-vdW-DF2 put the 7 from the gas 0.56 eV (77%) too low, the 5 splittings on the surface 0.29 eV (31%) too low and the 3 recombinations 0.28 eV (22%) too high. In rev-vdW-DF2, 29 differences between them of over 0.2 eV (0.87 on average) were 58% off, and 86% had the right sign. So rev-vdW-DF2 missed our pass mark (0.2 eV and 25%, with differences under 50% off and 85% right in sign). RPBE met it. Trends between faces are barely tested. No measured case had a halogen, a precursor or a large ligand, or was on Mo or a silicide.", "That check is of clean faces. Among spectators only two values were checked, water's binding among O on Ru and CO's barrier to burning among O on Rh (with 0.44 of a layer, against the measured 0.5), and the mean absolute error was 0.18 eV (20% of the mean size) in rev-vdW-DF2, 0.33 (37%) in r²SCAN+rVV10, 0.18 (21%) in optB88-vdW and 0.27 (30%) in RPBE. These are too few for a pass.", "A lower arrangement may exist. A fragment that is no step's reactant has seldom had such a start.", "Of 161 random states and tops on covered faces, a search twice as long from another seed found one lower by over 0.1 eV for 29 (18%), by 1.12 eV at most, and only a higher one for 25. It found one for 1 of the 2 that had none.", "In 14 random cases with no spin in the narrower cells, VASP's r²SCAN+rVV10 gave the saddles' heights over their two ends within 0.008 eV of this program's on average (1.0% of their mean size), and 0.04 eV at worst."], "outcome": "On the lowest proposed path DFT couldn't converge this step's saddle, so the barrier is only an estimate, which may be too high or too low. The top is no stationary point: DFT relaxed it with its reacting coordinates held where PET-MAD's path was highest, and with springs on any other bond within the adsorbate that was about to part. ", "top_above_the_reactants_eV": {"clean": {"rev-vdW-DF2": 1.23, "r²SCAN+rVV10": 1.16, "optB88-vdW": 1.33, "RPBE": 1.54}}, "top_above_the_free_molecule_eV": {"clean": {"rev-vdW-DF2": 0.92, "r²SCAN+rVV10": 0.83, "optB88-vdW": 0.95, "RPBE": 1.71}}, "top_above_the_products_eV": {"clean": {"rev-vdW-DF2": 2.64, "r²SCAN+rVV10": 2.87, "optB88-vdW": 2.67, "RPBE": 2.91}}, "reaction_energy_eV": {"covered": {"rev-vdW-DF2": -1.31, "r²SCAN+rVV10": -1.42, "optB88-vdW": -1.2, "RPBE": -1.06, "range": "0.36 eV, 29% of their mean size (0.22 eV without RPBE)", "signs": "agree"}, "clean": {"rev-vdW-DF2": -1.41, "r²SCAN+rVV10": -1.71, "optB88-vdW": -1.35, "RPBE": -1.36}}, "in_rev-vdW-DF2": {"apart": {"SiH3CH3*": "no bond to the slab", "CH3*": "C to 1 Pt", "SiH3*": "Si to 2 Pt; H to 1 Pt (×2)"}, "at_the_top": {"bonds_to_the_slab_Å": {"C1–Pt(l)": [2.2], "Si5–Pt(l)": [2.31, 2.47], "H8–Pt(l)": [1.74]}, "own_bonds_Å": {"C1–H2": 1.1, "C1–H3": 1.1, "C1–H4": 1.1, "C1–Si5": 2.36, "Si5–H6": 1.49, "Si5–H7": 1.49, "Si5–H8": 1.77}, "bader_charge_e": 0.63, "bader_charges_e": {"C1": -0.25, "H2": 0.04, "H3": 0.04, "H4": 0.01, "Si5": 2.38, "H6": -0.63, "H7": -0.63, "H8": -0.33}, "work_function_eV": {"the_layer_alone": 5.58, "with_it": 5.26}, "wavenumbers_cm-1": "45 78 98 147 170 318 403 418 496 609 717 745 771 880 939 1189 1356 1402 1510 2144 2166 2897 2955 3024", "structure_Å": "C1 0.00 0.00 3.48; H2 -0.10 -1.08 3.63; H3 1.05 0.25 3.25; H4 -0.20 0.52 4.44; Si5 -2.16 0.95 3.54; H6 -2.56 -0.18 4.42; H7 -1.76 2.14 4.34; H8 -3.83 1.49 3.28; Pt(l) -1.01 0.48 1.59; Pt(l) -3.55 1.46 1.57"}}, "notes": ["SiH3CH3* is taken as it lands from the gas, with no full bond from its Si to the slab. A form with one may be much lower, and may be the one in which it lands on another face.", "The two faces' tops are bound in unlike ways, so their difference includes a change of path.", "In RPBE the reactant lies above the free molecule at this structure, so barriers and rates from that state mean little there."], "doubts": ["Some of these results are doubtful; see the notes after them."], "notes_on_the_results": {"doubts": ["In rev-vdW-DF2 2 of 5 starts of SiH3CH3* didn't stay as they were. The lowest of those became SiHCH3* + 2 H*, 1.66 eV below the given state, which may be short-lived.", "On PET-MAD 39 of 40 starts of SiH3CH3* broke up, so it may split as it lands. Its state is only the lowest that stayed whole.", "SiH3* is 0.52 eV higher in rev-vdW-DF2 in the lowest pose found with no bond past the usual limit."]}, "run_times": ["a search for a fragment's layers with the learned potential PET-MAD (128 atoms): 9,086 s on 16 vCPUs (AMD EPYC).", "anneals by molecular dynamics, and relaxations with a learned potential, and not DFT (124 atoms): 121 s on one shared H100.", "relaxations with a learned potential, and not DFT (124 atoms): 1 s on one shared H100.", "rev-vdW-DF2 relaxation of a slab in our DFT code, 5 runs (124 atoms): 258 to 484 s each on 16 vCPUs (AMD EPYC, Intel Xeon).", "rev-vdW-DF2 single point on a slab in our DFT code, with a search for lower electronic states, 4 runs (124 to 132 atoms): 82 to 1,260 s each on 16 vCPUs (AMD EPYC, Intel Xeon).", "a search for a fragment's poses with the learned potential PET-MAD (132 atoms): 747 s on 16 vCPUs (Intel Xeon).", "a search for a step's saddles with the learned potential PET-MAD (132 atoms): 5,745 s on 16 vCPUs (Intel Xeon).", "rev-vdW-DF2 search for a saddle and its ends in our DFT code, with the learned potential PET-MAD choosing the steps (132 atoms): 8,352 s on 16 vCPUs (Intel Xeon).", "r²SCAN+rVV10 single point on a slab in our DFT code, with a search for lower electronic states, 2 runs (124 to 132 atoms): 599 to 641 s each on 16 vCPUs (Intel Xeon).", "optB88-vdW single point on a slab in our DFT code, with a search for lower electronic states, 2 runs (124 to 132 atoms): 150 to 190 s each on 16 vCPUs (Intel Xeon).", "RPBE single point on a slab in our DFT code, with a search for lower electronic states, 2 runs (124 to 132 atoms): 66 to 81 s each on 16 vCPUs (Intel Xeon).", "rev-vdW-DF2 force constants of an adsorbate by finite differences in our DFT code, 2 runs (132 atoms): 1,241 to 1,555 s each on 16 vCPUs (Intel Xeon)."]}